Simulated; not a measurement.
{"material": "amorphous LaTaO₄ on GaN", "family": "amorphous insulators on GaN and silicon carbide", "design": {"channel": "GaN", "host": "Ta", "guest": "La", "share": 0.5, "nitrogen": 0}, "what": "one cell of amorphous LaTaO₄", "formula": "La16Ta16O64", "method": "Quenched from the melt with the learned potential PET-MAD, which also gave the vibrations, and relaxed with its cell in r²SCAN (our DFT code). The gap with vibrations is from one snapshot, so its difference from the gap at rest is noisy. A gap is at Γ. It passes over one filled level for every 20 anions, and up to as many empty ones that are spread over fewer than ten atoms. The optical permittivity is from r²SCAN in VASP.", "check_against_measurements": {"summary": "Barriers for holes were compared with 18 photoemission values from three groups, mostly of simple oxides on GaN. A change of insulator within one group's values was 0.63 eV off, against 1.03 eV for predicting no change, but among the metal oxides alone it was hardly better than predicting no change. Barriers for electrons failed the same check (1.6 eV off, no better than no change), and oxynitrides, the interface's own dipole and the other properties are unchecked.", "properties": {"barrier for holes": {"bar": "missed, with an error in a change of 0.63 eV, where 0.5 was allowed and predicting no change gives 1.03", "least_change_taken_as_resolved": "0.65 eV"}}, "failed": {"barrier for electrons": "an error in a change of 1.63 eV, against a bar of 0.50 and 1.60 for predicting no change"}}, "known_limit": "Against 12 measured cases on GaN and SiC, ten of this method's conduction edges were within about 0.8 eV, as often high as low. MgO's was about 3 eV too low, and that of an oxide of Al and Ti 1.5 eV too high. So a change in the barrier for electrons between insulators was no better than predicting none.", "caveats": ["By our own rule, a cell is partly crystallised if its cations' strongest Bragg peak is over half a perfect crystal's. Glassy ones have 0.15 to 0.4 of it, and some lie between.", "The hybrid's gaps of these glasses can miss those of real films by about 2 eV either way. Silica's is 9.9 eV against a measured 8.9 (Afanas'ev and Stesmans, 2000), and MgO's barriers on GaN are 2.3 eV for holes and 0.1 for electrons, against a measured 1.2 and 2.8 (Supardan and colleagues, 2019)."], "quench_ps": 14.4, "partly_crystallised": false, "density_g_cm3": 6.875, "optical_permittivity_zz": 4.022, "gap_ev": {"r2scan": 4.165, "hse06": 5.245, "dielectric_dependent_pbe0": 6.0, "dielectric_dependent_pbe0_with_vibrations": 5.61}, "cations": {"La": {"anions_around": 7.25, "median_bond_angstrom": 2.517}, "Ta": {"anions_around": 5.75, "median_bond_angstrom": 1.965}}, "largest_force_left_ev_angstrom": 0.021, "structure_from_learned_potential": {"lattice_angstrom": [[11.402, 0.0, 0.0], [0.0, 11.402, 0.0], [0.0, 0.0, 11.402]], "sites_fractional": [["O", 0.2701, 0.2712, 0.1247], ["Ta", 0.1832, 0.9722, 0.6284], ["O", 0.1152, 0.5033, 0.0638], ["O", 0.8102, 0.3912, 0.1581], ["Ta", 0.8907, 0.802, 0.0998], ["Ta", 0.5674, 0.2465, 0.2793], ["O", 0.1219, 0.2477, 0.4313], ["O", 0.9675, 0.8801, 0.2427], ["O", 0.8755, 0.9459, 0.8067], ["O", 0.7567, 0.6909, 0.4233], ["La", 0.01, 0.5738, 0.8874], ["O", 0.8866, 0.6636, 0.2044], ["Ta", 0.2164, 0.2296, 0.2943], ["O", 0.7487, 0.8471, 0.2051], ["Ta", 0.6431, 0.4822, 0.7674], ["La", 0.3742, 0.9734, 0.1559], ["La", 0.8999, 0.6028, 0.5629], ["O", 0.2086, 0.0707, 0.2681], ["La", 0.0462, 0.012, 0.926], ["O", 0.6545, 0.1311, 0.6535], ["O", 0.2901, 0.007, 0.5078], ["La", 0.0799, 0.5575, 0.2585], ["O", 0.5477, 0.4123, 0.305], ["O", 0.0561, 0.1773, 0.0347], ["O", 0.297, 0.5568, 0.3272], ["O", 0.5869, 0.2754, 0.1019], ["O", 0.8389, 0.214, 0.5217], ["O", 0.026, 0.7594, 0.0069], ["O", 0.7706, 0.2333, 0.9307], ["O", 0.0873, 0.3339, 0.2252], ["La", 0.7001, 0.0333, 0.1135], ["O", 0.3808, 0.8224, 0.9212], ["O", 0.1978, 0.8049, 0.5693], ["O", 0.199, 0.6719, 0.889], ["O", 0.7343, 0.8404, 0.652], ["O", 0.9737, 0.1775, 0.771], ["O", 0.9801, 0.7564, 0.4377], ["O", 0.5694, 0.2309, 0.4598], ["Ta", 0.2122, 0.7545, 0.0401], ["Ta", 0.1221, 0.3282, 0.0435], ["La", 0.844, 0.0206, 0.6072], ["La", 0.4231, 0.1322, 0.5925], ["O", 0.4473, 0.944, 0.7134], ["O", 0.7434, 0.4159, 0.455], ["O", 0.549, 0.6787, 0.227], ["Ta", 0.8432, 0.816, 0.3519], ["O", 0.1018, 0.6046, 0.6826], ["Ta", 0.2125, 0.7172, 0.716], ["Ta", 0.4763, 0.9462, 0.8781], ["O", 0.1613, 0.8798, 0.7744], ["O", 0.5379, 0.5839, 0.8283], ["O", 0.6082, 0.8198, 0.8391], ["O", 0.2217, 0.1138, 0.7082], ["O", 0.5825, 0.3468, 0.8827], ["O", 0.3458, 0.8362, 0.3223], ["Ta", 0.6961, 0.2955, 0.5501], ["La", 0.5404, 0.7457, 0.6398], ["O", 0.3207, 0.3181, 0.596], ["O", 0.6327, 0.0529, 0.8969], ["O", 0.7496, 0.3147, 0.7216], ["La", 0.5487, 0.7031, 0.0142], ["O", 0.705, 0.589, 0.6614], ["O", 0.774, 0.4682, 0.8863], ["O", 0.4736, 0.1848, 0.7855], ["O", 0.0453, 0.0037, 0.5511], ["O", 0.3895, 0.0644, 0.9626], ["La", 0.4174, 0.4426, 0.4722], ["O", 0.4764, 0.6513, 0.4499], ["O", 0.8808, 0.9632, 0.0432], ["O", 0.9719, 0.3731, 0.9538], ["O", 0.5475, 0.9124, 0.0561], ["O", 0.2004, 0.9155, 0.0442], ["O", 0.8914, 0.6959, 0.7675], ["Ta", 0.7068, 0.381, 0.0328], ["O", 0.5108, 0.0972, 0.2334], ["La", 0.1368, 0.2886, 0.6415], ["O", 0.6293, 0.5155, 0.072], ["Ta", 0.7844, 0.8122, 0.8088], ["O", 0.8012, 0.9519, 0.4258], ["O", 0.3566, 0.7071, 0.1153], ["O", 0.2111, 0.3332, 0.9026], ["O", 0.7227, 0.2003, 0.2793], ["Ta", 0.4027, 0.6845, 0.3028], ["La", 0.1384, 0.8807, 0.3609], ["Ta", 0.6354, 0.1916, 0.8093], ["La", 0.3957, 0.2706, 0.9588], ["O", 0.7803, 0.7491, 0.9779], ["La", 0.9128, 0.2976, 0.3428], ["O", 0.1537, 0.735, 0.1971], ["O", 0.3666, 0.265, 0.3488], ["O", 0.965, 0.4798, 0.4077], ["O", 0.9634, 0.4174, 0.7192], ["La", 0.7042, 0.5542, 0.2785], ["O", 0.3584, 0.6605, 0.6811], ["Ta", 0.8955, 0.3089, 0.8232], ["O", 0.57, 0.3939, 0.6349]]}, "structure_after_r2scan": {"lattice_angstrom": [[11.511, 0.26, -0.105], [0.26, 11.414, -0.11], [-0.105, -0.11, 11.298]], "sites_fractional": [["O", 0.2714, 0.2697, 0.1283], ["Ta", 0.1906, 0.9743, 0.6338], ["O", 0.1188, 0.5092, 0.0722], ["O", 0.8015, 0.3901, 0.1652], ["Ta", 0.8876, 0.801, 0.1012], ["Ta", 0.5632, 0.2474, 0.2792], ["O", 0.1148, 0.2388, 0.4292], ["O", 0.968, 0.8766, 0.2475], ["O", 0.879, 0.9413, 0.807], ["O", 0.7588, 0.6915, 0.4229], ["La", 0.0276, 0.566, 0.8813], ["O", 0.8859, 0.6656, 0.2106], ["Ta", 0.2148, 0.2266, 0.2959], ["O", 0.7492, 0.8516, 0.2052], ["Ta", 0.642, 0.4825, 0.7663], ["La", 0.372, 0.9718, 0.1473], ["La", 0.8986, 0.6042, 0.568], ["O", 0.211, 0.0677, 0.2642], ["La", 0.0433, 0.0096, 0.9298], ["O", 0.6606, 0.1327, 0.6517], ["O", 0.2898, 0.0064, 0.5083], ["La", 0.0754, 0.5601, 0.2718], ["O", 0.5342, 0.4125, 0.3052], ["O", 0.0673, 0.1785, 0.0315], ["O", 0.2955, 0.5632, 0.331], ["O", 0.585, 0.2784, 0.099], ["O", 0.8403, 0.2105, 0.5201], ["O", 0.0234, 0.7477, 0.0114], ["O", 0.7719, 0.2348, 0.9311], ["O", 0.0859, 0.3367, 0.227], ["La", 0.6962, 0.0351, 0.1135], ["O", 0.399, 0.8246, 0.8972], ["O", 0.2057, 0.8054, 0.5686], ["O", 0.2072, 0.6696, 0.8882], ["O", 0.745, 0.8322, 0.6457], ["O", 0.9718, 0.1771, 0.7766], ["O", 0.9834, 0.7486, 0.4398], ["O", 0.571, 0.2267, 0.4572], ["Ta", 0.2016, 0.7412, 0.0498], ["Ta", 0.1235, 0.331, 0.0478], ["La", 0.8478, 0.0187, 0.6087], ["La", 0.4171, 0.1392, 0.5848], ["O", 0.4549, 0.949, 0.7004], ["O", 0.7396, 0.4098, 0.4494], ["O", 0.5458, 0.6871, 0.2246], ["Ta", 0.8463, 0.8105, 0.3533], ["O", 0.1085, 0.6063, 0.6771], ["Ta", 0.2197, 0.7132, 0.7135], ["Ta", 0.4813, 0.9536, 0.8686], ["O", 0.1679, 0.8798, 0.7755], ["O", 0.5378, 0.5923, 0.8234], ["O", 0.6173, 0.8251, 0.8312], ["O", 0.2246, 0.1177, 0.7115], ["O", 0.5797, 0.3505, 0.8797], ["O", 0.3461, 0.8393, 0.3194], ["Ta", 0.6956, 0.293, 0.5476], ["La", 0.5411, 0.7452, 0.6403], ["O", 0.3081, 0.3253, 0.5981], ["O", 0.6352, 0.0564, 0.8965], ["O", 0.7494, 0.316, 0.7205], ["La", 0.5516, 0.7097, 0.0083], ["O", 0.7055, 0.5849, 0.662], ["O", 0.7688, 0.4646, 0.8896], ["O", 0.4754, 0.1855, 0.782], ["O", 0.0498, 0.0064, 0.5587], ["O", 0.3852, 0.0671, 0.9566], ["La", 0.4054, 0.4528, 0.4806], ["O", 0.4815, 0.6505, 0.4454], ["O", 0.8833, 0.9624, 0.048], ["O", 0.9711, 0.3772, 0.9612], ["O", 0.5466, 0.9168, 0.0497], ["O", 0.2001, 0.9014, 0.0424], ["O", 0.8945, 0.6858, 0.7737], ["Ta", 0.7006, 0.3807, 0.035], ["O", 0.5014, 0.1061, 0.2228], ["La", 0.1273, 0.2874, 0.6378], ["O", 0.6218, 0.5184, 0.0732], ["Ta", 0.789, 0.8109, 0.8059], ["O", 0.8034, 0.949, 0.4281], ["O", 0.3551, 0.7039, 0.1094], ["O", 0.2093, 0.3448, 0.9068], ["O", 0.7181, 0.1954, 0.2759], ["Ta", 0.4005, 0.6857, 0.299], ["La", 0.1388, 0.8845, 0.3649], ["Ta", 0.6365, 0.1935, 0.8082], ["La", 0.3945, 0.2725, 0.9576], ["O", 0.7799, 0.7529, 0.978], ["La", 0.9097, 0.2975, 0.3439], ["O", 0.1554, 0.7321, 0.2108], ["O", 0.358, 0.2633, 0.3623], ["O", 0.9678, 0.4732, 0.4194], ["O", 0.9628, 0.4164, 0.7235], ["La", 0.6913, 0.5539, 0.2849], ["O", 0.3609, 0.6472, 0.6687], ["Ta", 0.8932, 0.3124, 0.8286], ["O", 0.5684, 0.3969, 0.6307]]}, "run_times": ["r²SCAN and HSE06 on the channel's crystal in our DFT code (4 atoms): 11 s on 16 vCPUs (Intel Xeon).", "melt, quench and vibrations of the glass with PET-MAD, 6 runs (96 atoms): 707 to 2,110 s each on 4 vCPUs (AMD EPYC, Intel Xeon).", "r²SCAN relaxation of the glass in our DFT code, 6 runs (96 atoms): 249 to 568 s each on 16 vCPUs (AMD EPYC).", "levels of the glass in our DFT code, once with HSE06 and twice with dielectric-dependent PBE0, 6 runs (96 atoms): 239 to 573 s each on 16 vCPUs (AMD EPYC, Intel Xeon).", "melt and quench of the insulator on the channel with PET-MAD, 10 runs (279 atoms): 656 to 1,798 s each on 16 vCPUs (AMD EPYC, Intel Xeon).", "r²SCAN relaxation of the stack in our DFT code, 10 runs (369 atoms): 472 to 1,297 s each on 16 vCPUs (AMD EPYC, Intel Xeon)."]}